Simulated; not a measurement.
{"formula": "AsP", "space_group": "C2/m", "property": "orbital make-up of the electronic states", "method": {"name": "r²SCAN+rVV10, with Löwdin's projections of the states", "program": "our DFT code", "known_error": "In our tests on 61 crystals, our DFT code and VASP agreed within 0.05 eV on a centre and 1 point on a share nine times in ten, but another choice of orbitals often changes a share by 10 to 60% of itself, and typically moves a centre by 0.1 eV, or by 0.3 for an early metal's d and 0.7 for a metal's p."}, "notes": ["Our DFT code projects the states on free atoms' orbitals, made orthogonal by Löwdin's method, and our own script averages over energy, so counts and shares are approximate.", "A shell's centre is the mean energy of the middle 80% of its filled states, over all its element's atoms, and its marks are the means around their 10% and 90% points. Its count includes its share of the bonds, so a formally empty shell has one too.", "Energies are from the valence-band top, and states are counted down to −17 eV. A shell may have gaps between its marks, so its centre is a mean and needn't be a level. Weight in a distant band can pull a mark far out, and the centre too.", "The shares of the highest filled and the lowest empty state are means over any states that are degenerate with them. Those within 0.3 eV can differ, since a flatter band nearby can outweigh that state.", "The rest of the states lies in shells that aren't named, such as most elements' outer s, or in no orbital, as between the atoms."], "caution": "The crystal's structure or ground state is in some doubt; see the notes after the results.", "structure": {"cell": {"a": 10.899, "b": 3.485, "c": 4.545, "beta": 88.06}, "sites": [["As", "4i", 0.1091, 0, 0.4023], ["P", "4i", 0.4018, 0, 0.9439]], "relaxed_in": "r²SCAN+rVV10", "starting_structure": "a calculated one from the Materials Project"}, "values": {"filled_shells": {"As 4s": {"electrons_per_atom": 1.7, "centre_eV": -11.09, "lower_mark_eV": -14.7, "upper_mark_eV": -4.1}, "As 4p": {"electrons_per_atom": 3.2, "centre_eV": -4.25, "lower_mark_eV": -10.1, "upper_mark_eV": -1.6}, "P 3p": {"electrons_per_atom": 3.3, "centre_eV": -4.47, "lower_mark_eV": -10.8, "upper_mark_eV": -1.6}}, "shares_within_0.3_eV_of_the_valence_band_top_percent": {"As 4p": 53, "P 3p": 33, "As 4s": 9, "the rest": 6}, "shares_within_0.3_eV_of_the_conduction_band_bottom_percent": {"As 4p": 43, "P 3p": 34, "As 4s": 9, "the rest": 14}, "shares_of_the_highest_filled_state_percent": {"As 4p": 55, "P 3p": 31, "As 4s": 10, "the rest": 4}, "shares_of_the_lowest_empty_state_percent": {"As 4p": 41, "P 3p": 34, "As 4s": 9, "the rest": 16}}, "ground_state": {"method": "r²SCAN+rVV10", "program": "our DFT code", "energy_above_hull_meV_per_atom": 25, "magnetic_order": "none"}, "notes_on_the_results": {"notes": ["The remaining notes are on the crystal's structure and ground state.", "An estimate puts this formula's other structure higher. It rests on a stored DFT result in our DFT code's r²SCAN, shifted by a fit to the scale of our DFT code's r²SCAN+rVV10. Only the shift depends on a structure that a learned potential relaxed.", "In r²SCAN+rVV10, a gap as narrow as this crystal's is often half the real one, or less."]}, "run_times": {"this_property": ["Our DFT code, r²SCAN+rVV10 single point with density of states (4 atoms, 968 k-points, 3,468-point k-mesh for the density of states): 12 s on 16 vCPUs (AMD EPYC)."]}}